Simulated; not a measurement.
{"formula": "K2PbTh2Te6", "space_group": "C2/m", "property": "electric field gradients and quadrupole couplings", "method": {"name": "r²SCAN+rVV10", "program": "dft", "known_error": "In our tests on 74 crystals, 83 quadrupole couplings of various elements lay typically 10% from the measured ones, and within 25% four times in five, though small ones can be far off."}, "notes": ["The gradients are for atoms at rest. Vzz is the tensor's principal value of largest size. A coupling is the size of eQVzz/h, for the isotope's tabulated quadrupole moment Q (Stone, IAEA, INDC(NDS)-0833, 2021). A site's number counts its element's sites in the structure's order.", "Spin–orbit coupling is left out, which can move the gradients at and beside Pb, Th and Te. In our tests it moved some heavy elements' by next to nothing, and Bi's in Bi₂Se₃ by over half.", "We haven't compared a gradient at Pb and Th with measurement, so the known error doesn't cover it.", "The remaining notes are on the crystal's structure and ground state.", "The gap in r²SCAN+rVV10 is typically 20 to 30% too narrow, by our tests.", "With spin–orbit coupling a gap in r²SCAN+rVV10 is usually too narrow, so it needn't be nearer the real one than the gap without."], "values": {"sites": {"K": {"Vzz_1e21_V_per_m2": -0.6, "asymmetry": 0.47, "Vzz_axis": "at 47° to its shortest bond (to Te)", "isotope": "39K", "quadrupole_coupling_size_MHz": 0.872, "highest_NQR_line_MHz": 0.452}, "Pb": {"Vzz_1e21_V_per_m2": -5.12, "asymmetry": 0.39}, "Th": {"Vzz_1e21_V_per_m2": 2.2, "asymmetry": 0.34, "isotope": "229Th", "quadrupole_coupling_size_MHz": 166, "highest_NQR_line_MHz": 48.7}, "Te1": {"Vzz_1e21_V_per_m2": 11.8, "asymmetry": 0.13}, "Te2": {"Vzz_1e21_V_per_m2": 12.3, "asymmetry": 0.1}}}, "structure": {"cell": {"a": 7.916, "b": 13.767, "c": 8.509, "beta": 107.34}, "sites": [["K", "4g", 0, 0.1609, 0], ["Pb", "2c", 0, 0, 0.5], ["Th", "4h", 0, 0.3334, 0.5], ["Te", "4i", 0.279, 0, 0.2813], ["Te", "8j", 0.2428, 0.1725, 0.7171]], "relaxed_in": "r²SCAN+rVV10", "starting_structure": "a calculated one from the Alexandria database"}, "ground_state": {"method": "r²SCAN+rVV10", "program": "dft", "energy_above_hull_meV_per_atom": 11, "magnetic_order": "none"}, "run_times": {"this_property": ["r²SCAN+rVV10 single point with electric field gradients (11 atoms, 100 k-points): 20 s on 16 vCPUs (Intel Xeon)."]}}